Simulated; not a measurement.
{"formula": "CoGaSn2Te", "space_group": "P4/mmm", "property": "orbital make-up of the electronic states", "method": {"name": "r²SCAN, with Löwdin's projections of the states", "program": "our DFT code", "known_error": "In our tests on 61 crystals, our DFT code and VASP agreed within 0.05 eV on a centre and 1 point on a share nine times in ten, but another choice of orbitals often changes a share by 10 to 60% of itself, and typically moves a centre by 0.1 eV, or by 0.3 for an early metal's d and 0.7 for a metal's p."}, "notes": ["Our DFT code projects the states on free atoms' orbitals, made orthogonal by Löwdin's method, and our own script averages over energy, so counts and shares are approximate.", "A shell's centre is the mean energy of the middle 80% of its filled states, over all its element's atoms, and its marks are the means around their 10% and 90% points. Its count includes its share of the bonds, so a formally empty shell has one too.", "Energies are from the Fermi level, and states are counted down to −12 eV, or −17 for Ga 4s, Ga 4p, Sn 5s, Sn 5p, Te 5s and Te 5p. A shell may have gaps between its marks, so its centre is a mean and needn't be a level. Weight in a distant band can pull a mark far out, and the centre too.", "Densities of states are of both spins, and are converged to about 5%, except beside narrow peaks and in dips. Those at the Fermi level are averaged over about 0.1 eV, so beside a steep edge they take in its tail.", "The rest of the states lies in shells that aren't named, such as most elements' outer s, or in no orbital, as between the atoms. Most metals' empty p shells aren't projected on, so their neighbours' counts and shares take in part of that weight.", "These states are calculated without spin–orbit coupling, which would split Sn 5p and Te 5p."], "values": {"filled_shells": {"Co 3d": {"electrons_per_atom": 8.0, "centre_eV": -1.81, "lower_mark_eV": -3.2, "upper_mark_eV": -1.1}, "Ga 4s": {"electrons_per_atom": 1.5, "centre_eV": -5.31, "lower_mark_eV": -7.9, "upper_mark_eV": -1.8}, "Ga 4p": {"electrons_per_atom": 1.8, "centre_eV": null, "lower_mark_eV": null, "upper_mark_eV": -0.6}, "Sn 5s": {"electrons_per_atom": 1.6, "centre_eV": -6.96, "lower_mark_eV": -9.3, "upper_mark_eV": -2.6}, "Sn 5p": {"electrons_per_atom": 2.2, "centre_eV": -3.48, "lower_mark_eV": null, "upper_mark_eV": -1.2}, "Te 5s": {"electrons_per_atom": 1.8, "centre_eV": -10.92, "lower_mark_eV": -11.9, "upper_mark_eV": -6.5}, "Te 5p": {"electrons_per_atom": 4.4, "centre_eV": -2.3, "lower_mark_eV": -5.7, "upper_mark_eV": -0.8}}, "states_at_the_fermi_level_per_eV_per_atom": 0.12, "mean_states_per_eV_per_atom_in_ranges_from_the_fermi_level": {"−1.5 to 0 eV": 0.89, "−0.3 to 0 eV": 0.12, "0 to 0.3 eV": 0.14, "0 to 1.5 eV": 0.36}, "shares_at_the_fermi_level_percent": {"Co 3d": 36, "Sn 5p": 22, "Te 5p": 16, "Ga 4p": 15, "Sn 5s": 7, "Ga 4s": 1, "the rest": 4}, "states_at_the_fermi_level_per_eV_per_atom_of_its_element": {"Co 3d": 0.22, "Ga 4s": 0.009, "Ga 4p": 0.092, "Sn 5s": 0.022, "Sn 5p": 0.068, "Te 5s": 0.0, "Te 5p": 0.098}}, "structure": {"cell": {"a": 4.98, "c": 4.635}, "sites": [["Co", "1a", 0, 0, 0], ["Ga", "1b", 0, 0, 0.5], ["Sn", "2f", 0, 0.5, 0], ["Te", "1d", 0.5, 0.5, 0.5]], "relaxed_in": "r²SCAN", "starting_structure": "a calculated one from the Alexandria database"}, "ground_state": {"method": "r²SCAN", "program": "our DFT code", "energy_above_hull_meV_per_atom": 139, "magnetic_order": "none"}, "notes_on_the_results": {"notes": ["Part of Ga 4p lies far down, among the s bands, which pull its lower mark down to −9.4 eV, and can pull its centre too, which comes out at −3.56 eV, so neither is given as a value.", "Part of Sn 5p lies far down, among the s bands, which pull its lower mark down to −8.4 eV, so that isn't given as a value.", "Within 1.5 eV of the Fermi level the density of states, per eV and atom and averaged over about 0.1 eV, is highest (2.32) at −1.25 eV. It stays above half of that from −1.63 to −1.02 eV, which reaches beyond those 1.5 eV. Within 1.5 eV of the Fermi level it is lowest (0.10) at −0.10 eV."]}, "run_times": {"this_property": ["Our DFT code, r²SCAN single point with density of states (5 atoms, 392 k-points, 2,366-point k-mesh for the density of states): 31 s on 4 vCPUs (AMD EPYC)."]}}